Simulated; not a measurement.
{"formula": "LiMnAlF6", "space_group": "P-31c", "property": "magnetocrystalline anisotropy and orbital moments", "method": {"name": "r²SCAN with spin–orbit coupling, by second variation with a local stand-in for r²SCAN's exchange–correlation kernel in the spins' response", "program": "dft", "known_error": "On insulators with first-row d³ or high-spin d⁵ ions in our tests, it missed the measured anisotropy by up to 0.35 meV per magnetic atom."}, "notes": ["These values belong to the calculated collinear order, which may well not be the real one, and another order would have others.", "In the calculated order, spins are opposed in all of the Mn–Mn pairs at 4.55 Å and in none at 4.92 Å. The real crystal's pattern can be another.", "Spin–orbit coupling is added to the collinear state by second variation. In r²SCAN the spin moments within atomic spheres are Mn ±4.30 μB. This calculation leaves out the U, so its moments and gap differ from the ground state's. Without spin–orbit coupling, and on a rough k-mesh, the gap is about 4.7 eV.", "The finest k-mesh has 600 points, with 111 empty bands and a smearing of 0.05 eV.", "The anisotropy is for 0 K, and includes the dipolar energy.", "The remaining notes are on the crystal's structure and ground state.", "In our tests on five chlorides and bromides, the gap in r²SCAN with a U was up to 1.5 eV too narrow. We have tested no fluoride, whose gap may be several eV too narrow.", "r²SCAN+U can choose the wrong magnetic order, or give one to a crystal that really has none."], "caution": "Some of these results are doubtful; see the notes after them.", "structure": {"cell": {"a": 4.921, "c": 9.101}, "sites": [["Li", "2c", "1/3", "2/3", 0.25], ["Mn", "2b", 0, 0, 0], ["Al", "2d", "2/3", "1/3", 0.25], ["F", "12i", 0.0274, 0.366, 0.6379]], "relaxed_in": "r²SCAN+U (U = 1.7 eV on Mn)", "starting_structure": "a calculated one from the Alexandria database"}, "values": {"anisotropy_constant_MJ_per_m3": -0.17, "anisotropy_energy_meV_per_magnetic_atom": -0.1, "easy_plane_at_right_angles_to": "c", "direction_is_clear_of_the_known_error": false}, "ground_state": {"method": "r²SCAN+U", "program": "dft", "energy_above_hull_meV_per_atom": 0, "magnetic_order": "antiferromagnetic", "kind_of_order_is_decided_in_this_method": false}, "notes_on_the_results": {"notes": ["The spins come out lying in the plane at right angles to c. Along c they cost 0.101 meV per magnetic atom more, so K = −0.170 MJ/m³. In our tests on insulators semilocal functionals have missed by as much as this K, so which direction is easiest is in some doubt.", "In meV per magnetic atom, the energy along [1 −1 0] less that along c is made of −0.003 from spin–orbit coupling in second variation and −0.098 from the dipolar fields of every atom's moment, an anion's too (without a sample's shape). Half the change in each element's spin–orbit energy is Li +0.000, Mn −0.001, Al +0.000, F −0.002. That splits what two elements cause together equally between them, and would add up to the first part if second order were exact.", "Orbital moments within atomic spheres are all under 0.002 μB.", "The remaining notes are on the crystal's structure and ground state.", "The magnetic order is undecided, since the lowest states are too close to rank with confidence.", "The gap depends on the order: in r²SCAN+U and on the same k-points, another state, with a net moment of 5.0 μB per formula unit, has a gap that is 0.49 eV narrower."]}, "run_times": {"this_property": ["r²SCAN single point with force-theorem magnetic anisotropy, 2 runs (18 atoms, 75 k-points, spin-polarised): 20 s and 69 s (600-point k-mesh for the non-self-consistent bands) on 16 vCPUs (Intel Xeon).", "pymatgen, Ewald sums of magnetic dipoles: 1 s on 4 vCPUs (AMD EPYC).", "Together these used 24 vCPU-minutes."]}}